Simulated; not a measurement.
{"formula": "Ni2Pd4P3", "space_group": "Amm2", "property": "orbital make-up of the electronic states", "method": {"name": "r²SCAN, with Löwdin's projections of the states", "program": "our DFT code", "known_error": "In our tests on 61 crystals, our DFT code and VASP agreed within 0.05 eV on a centre and 1 point on a share nine times in ten, but another choice of orbitals often changes a share by 10 to 60% of itself, and typically moves a centre by 0.1 eV, or by 0.3 for an early metal's d and 0.7 for a metal's p."}, "notes": ["Our DFT code projects the states on free atoms' orbitals, made orthogonal by Löwdin's method, and our own script averages over energy, so counts and shares are approximate.", "A shell's centre is the mean energy of the middle 80% of its filled states, over all its element's atoms, and its marks are the means around their 10% and 90% points. Its count includes its share of the bonds, so a formally empty shell has one too.", "Energies are from the Fermi level, and states are counted down to −12 eV, or −17 for P 3p. A shell may have gaps between its marks, so its centre is a mean and needn't be a level. Weight in a distant band can pull a mark far out, and the centre too.", "Densities of states are of both spins, and are converged to about 5%, except beside narrow peaks and in dips. Those at the Fermi level are averaged over about 0.1 eV, so beside a steep edge they take in its tail.", "The rest of the states lies in shells that aren't named, such as most elements' outer s, or in no orbital, as between the atoms. Most metals' empty p shells aren't projected on, so their neighbours' counts and shares take in part of that weight."], "values": {"filled_shells": {"Ni 3d": {"electrons_per_atom": 8.8, "centre_eV": -2.59, "lower_mark_eV": -4.8, "upper_mark_eV": -1.3}, "Pd 4d": {"electrons_per_atom": 9.1, "centre_eV": -3.93, "lower_mark_eV": -6.4, "upper_mark_eV": -1.8}, "P 3p": {"electrons_per_atom": 3.7, "centre_eV": -5.55, "lower_mark_eV": -7.6, "upper_mark_eV": -1.4}}, "states_at_the_fermi_level_per_eV_per_atom": 0.54, "mean_states_per_eV_per_atom_in_ranges_from_the_fermi_level": {"−1.5 to 0 eV": 0.45, "−0.3 to 0 eV": 0.48, "0 to 0.3 eV": 0.56, "0 to 1.5 eV": 0.49}, "shares_at_the_fermi_level_percent": {"Pd 4d": 30, "P 3p": 29, "Ni 3d": 27, "the rest": 14}, "states_at_the_fermi_level_per_eV_per_atom_of_its_element": {"Ni 3d": 0.65, "Pd 4d": 0.36, "P 3p": 0.48}}, "structure": {"cell": {"a": 3.661, "b": 10.16, "c": 6.4}, "sites": [["Ni", "4d", 0, 0.1297, 0], ["Pd", "2a", 0, 0, 0.3936], ["Pd", "2b", 0.5, 0, 0.7368], ["Pd", "4e", 0.5, 0.2062, 0.3057], ["P", "2b", 0.5, 0, 0.1085], ["P", "4d", 0, 0.1702, 0.6471]], "relaxed_in": "r²SCAN", "starting_structure": "a calculated one, made by putting other elements into a structure from the Materials Project or the Crystallography Open Database and relaxing it with the learned potential PET-OMat"}, "ground_state": {"method": "r²SCAN", "program": "our DFT code", "energy_above_hull_meV_per_atom": 55, "magnetic_order": "none"}, "notes_on_the_results": {"notes": ["Within 1.5 eV of the Fermi level the density of states, per eV and atom and averaged over about 0.1 eV, is highest (1.07) at the lower end of that range. Within 1.5 eV of the Fermi level it is lowest (0.19) at −0.70 eV."]}, "run_times": {"this_property": ["Our DFT code, r²SCAN single point with density of states (9 atoms, 490 k-points, 2,592-point k-mesh for the density of states): 38 s on 16 vCPUs (AMD EPYC)."]}}